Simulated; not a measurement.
{"formula": "Zn2SnSiP4", "space_group": "I-4", "property": "point defect", "of": {"defect": "Li on Zn's site", "site": ["Zn", "2c", 0, 0.5, 0.25]}, "method": {"name": "r²SCAN supercell at one k-point, searched from several starting structures in PBEsol, corrected for its size, and set against HSE06's band edges", "program": "VASP 6.6.1, with our DFT code for the band edges and the permittivity, and pydefect 0.10.1 for the correction", "known_error": "Twenty-four acceptors' levels were 0.26 eV from measured ones on average, and mostly too deep; formation energies were 0.5 eV off for Schottky and Frenkel pairs, nearly all in halides, and a like calculation of neutral oxygen vacancies was 0.8 eV off."}, "notes": ["Only the nearest neighbours are listed, so longer bonds may be left out.", "The remaining notes are on the crystal's structure and ground state.", "The gap in r²SCAN is typically 20 to 30% too narrow, by our tests."], "values": {"host_band_gap_eV": 1.95, "stable_charges": [0, -1], "transition_levels": [{"charges": "0/-1", "above_valence_band_eV": 0.04, "below_conduction_band_eV": 1.91, "kind": "shallow acceptor"}], "formation_energy_with_fermi_level_at_valence_band_top_eV": {"0": 1.24, "-1": 1.28}, "formation_energy_with_fermi_level_in_mid_gap_eV": 0.3, "growth_for_these_energies": {"favours_the_defect": "most", "chemical_potentials_from_elements_at_0_K_eV": {"Li": -1.2, "Zn": -0.87}, "in_equilibrium_with": ["the phases into which the crystal would decompose, in its place", "elemental Sn", "solid ZnSnP₂ from the Materials Project", "solid LiP₂ (structure by analogy)"]}}, "structure": {"cell": {"a": 5.512, "c": 10.9}, "sites": [["Zn", "2a", 0, 0, 0], ["Zn", "2c", 0, 0.5, 0.25], ["Sn", "2b", 0, 0, 0.5], ["Si", "2d", 0, 0.5, 0.75], ["P", "8g", 0.2284, 0.2482, 0.8667]], "relaxed_in": "r²SCAN", "starting_structure": "a calculated one from the Open Quantum Materials Database"}, "ground_state": {"method": "r²SCAN", "program": "our DFT code", "energy_above_hull_meV_per_atom": 9, "magnetic_order": "none"}, "notes_on_the_results": {"notes": ["Charges from +1 to −1 were calculated, in a supercell of 48 atoms whose images lie 10.3 Å apart. There, at one mean-value k-point, away from Γ, VASP relaxed nine defect structures with PBEsol, and then, with r²SCAN, the best at each charge that the defect held. A relaxation stops, often at its first step in the second functional, once it is predicted to gain under 4 meV more in the first or 8 meV in the second, and that gain is counted. One that runs out of steps may have up to 50 meV left. The size correction (after Kumagai and Oba) uses a static permittivity of 12.1. Of two sites it is on the one that is lowest at a charge of −1, by 0.17 eV in PBEsol. Its other charges were started only there, and on another site its levels may differ.", "Aligned by the mean electrostatic potential, HSE06's valence-band top lies 0.30 eV below r²SCAN's, and its conduction-band bottom 0.17 eV above r²SCAN's, whose gap is 1.48 eV with the supercell's settings. These values leave out spin–orbit coupling, which narrows the ground state's gap by 0.02 eV. Unless it is said below, a deep level stays put while those edges move, so its depth changes by that edge's shift.", "The level (0/−1) is shallow: no deeper state of its hole was found by a search that began in PBEsol, and a hydrogen-like model with a calculated band mass of 0.44 free-electron masses binds it by roughly 0.041 eV.", "At a charge of −1, it has 4 P at 2.42 Å, where Zn had 4 P at 2.39 Å.", "These energies put the crystal 9 meV per atom above its competing phases of other formulas, which is within the functional's error, so it is taken as level with them, which narrows the chemical potentials' range or fixes them.", "With the Fermi level less than 0.67 eV below the conduction-band bottom its energy is below zero, so it would form until it had pushed the Fermi level back."]}, "run_times": {"this_property": ["Our DFT code, r²SCAN single point (8 atoms, 4×4×4 k-mesh): 6 s on 4 vCPUs (Intel Xeon 6975P-C).", "Our DFT code, HSE06 single point with band energies (8 atoms, 5×5×5 k-mesh, bands at 6 k-points): 51 s on 16 vCPUs (AMD EPYC).", "Our DFT code, r²SCAN single point with band energies (8 atoms, 128 k-points, bands at 4 k-points): 5 s on 4 vCPUs (Intel Xeon 6975P-C).", "Our DFT code, r²SCAN DFPT Γ-point phonons, permittivity and Born charges with their ground state (8 atoms, 5×5×5 k-mesh, further k-points of its own for the field's response): 18 s on 16 vCPUs (AMD EPYC).", "pydefect, finite-size charge corrections, 8 runs: 2 to 3 s each on 4 vCPUs (AMD EPYC), summing to 21 s.", "Its runs, timed or not, include those on the perfect crystal, and any on an element, but not those behind its hull of competing phases."]}}